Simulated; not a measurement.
{"formula": "Mn2WO5", "space_group": "C2/c", "property": "relaxed structure and formation energy", "method": {"name": "r²SCAN+U (U = 1.7 eV on Mn and 3 eV on W)", "program": "dft", "known_error": "On oxides and halides with a U in our tests, it missed measured formation enthalpies by 0.03 eV per atom and volumes by 1% on average. Its competing phases and elements may have used any of our builds. Put on one zero, their energies agreed within 0.13 meV per atom in nine of ten, but about one magnetic run in fifty ended in another state."}, "notes": ["A learned potential took the relaxation's first steps, and DFT finished it. No distortion of lower symmetry was looked for, except any that an order of spins or orbitals brings, so the crystal may be unstable against one.", "The values with spin–orbit coupling rest on a further run, with no atom moved and the spins started along c. All the others leave it out.", "The hull is built from a list of measured and predicted phases of these elements, in the same method. Most of those were relaxed by a learned potential and then loosely by DFT, which in a few left the potential's cell as it was.", "The energies of the metals with a U, and of O₂, F₂ and Cl₂, each have a shift that is fitted to measured formation enthalpies.", "A label such as O1 counts that element's sites, in the structure's order.", "The formation energy is relative to Mn's fitted energy, W's fitted energy and O₂'s fitted energy.", "Our list of phases has no other structure of this formula, so none was compared.", "The formation energy isn't corrected for spin–orbit coupling.", "In our tests on oxides of divalent Mn or Ni, the gap in r²SCAN with a U was mostly too narrow, by up to 1.8 eV.", "r²SCAN+U can choose the wrong magnetic order, or give one to a crystal that really has none."], "values": {"formation_energy_eV_per_atom": -2.134, "energy_above_hull_meV_per_atom": 50, "band_gap_eV": 1.88, "gap_is_direct": true, "least_direct_gap_eV": 1.88, "density_g_per_cm3": 6.54, "volume_Å3_per_atom": 11.86, "magnetic_order": "antiferromagnetic", "kind_of_order_is_decided_in_this_method": true, "net_moment_μB_per_formula_unit": 0.0, "band_gap_with_spin_orbit_eV": 1.81, "dimensions_of_bonding": 3, "is_polar": false, "nearest_neighbours_Å": {"W–O": 1.89, "Mn–O": 2.03}, "neighbours": {"Mn": "6 O at 2.03 to 2.55 Å [MnO₆ octahedron, uneven bonds, angles 70 to 116°]", "W": "6 O (2 at 1.89, 2 at 1.90 and 2 at 1.99 Å) [WO₆ octahedron, angles 87 to 93°]", "O1": "2 W at 1.99 Å (132° apart) and 2 Mn at 2.36 Å", "O2": "1 W at 1.89 Å and 3 Mn (1 at 2.11, 1 at 2.23 and 1 at 2.55 Å)", "O3": "1 W at 1.90 Å and 2 Mn at 2.03 and 2.08 Å"}, "shortest_distances_of_other_pairs_Å": {"Mn–Mn": 3.08, "Mn–W": 3.23, "W–W": 3.64}, "lowest_mixture_of_other_formulas": [{"formula": "MnWO4", "space_group": "P2/c", "share_of_atoms": 0.75, "formation_energy_eV_per_atom": -2.255, "structure_is_from": "the Materials Project"}, {"formula": "MnO", "space_group": "Fm-3m", "share_of_atoms": 0.25, "formation_energy_eV_per_atom": -1.97, "structure_is_from": "the Materials Project"}], "energy_above_that_mixture_meV_per_atom": 50}, "structure": {"cell": {"a": 10.829, "b": 5.187, "c": 7.274, "beta": 111.72}, "sites": [["Mn", "8f", 0.1435, 0.4982, 0.2555], ["W", "4a", 0, 0, 0], ["O", "4e", 0, 0.8436, 0.25], ["O", "8f", 0.0801, 0.3092, 0.4614], ["O", "8f", 0.1698, 0.1469, 0.1366]], "relaxed_in": "r²SCAN+U (U = 1.7 eV on Mn and 3 eV on W)", "before_relaxation": {"source": "a calculated one from the Alexandria database", "space_group": "C2/c", "cell": {"a": 11.007, "b": 5.286, "c": 7.393, "beta": 111.85}, "sites": [["Mn", "8f", 0.142, 0.4957, 0.2514], ["W", "4a", 0, 0, 0], ["O", "4e", 0, 0.8417, 0.25], ["O", "8f", 0.0784, 0.3109, 0.4597], ["O", "8f", 0.1708, 0.1433, 0.1371]]}}, "notes_on_the_results": {"notes": ["Through its 6 O, Mn shares a face with 1 Mn, edges with 1 Mn and 2 W, and corners with 4 Mn (Mn–O–Mn 114 to 116°) and 3 W. Through its 6 O, W shares edges with 4 Mn, and corners with 6 Mn and 2 W (W–O–W 132°).", "Occupations of the d shells' natural orbitals, out of 1 for each spin, with U = 1.7 eV on Mn and 3 eV on W: Mn, majority 1.00, 0.99 × 2, 0.98 × 2 and minority 0.09, 0.08, 0.04 × 2, 0.03; W, majority 0.40, 0.39, 0.36, 0.35, 0.32 and minority 0.40, 0.38, 0.34, 0.33, 0.31.", "The band gap is direct, at the zone-boundary point k = (0.5, 0.5, 0). Here k is in the reciprocal axes of the conventional cell."]}, "run_times": {"relaxation_and_ground_state": ["The learned potential PET-OMat, first guess at the structure, which DFT may not use (16 atoms): 10 s on 4 vCPUs (AMD EPYC).", "r²SCAN+U single point, 6 runs (16 atoms, spin-polarised): from 15 s to 22 s (both of those: 60 k-points, light settings) on 4 vCPUs (AMD EPYC), summing to 1.8 min.", "r²SCAN+U single point, 10 runs (spin-polarised): from 8 s (16 atoms, 60 k-points, light settings) to 23 s (32 atoms, 36 k-points, light settings) on 16 vCPUs (AMD EPYC), summing to 2.2 min.", "r²SCAN+U relaxation, 2 runs (16 atoms, spin-polarised): 19 s (60 k-points, 7 steps) and 38 s (200 k-points, 6 steps) on 16 vCPUs (AMD EPYC).", "r²SCAN+U single point with band energies, 3 runs (16 atoms, spin-polarised): from 11 s (36 k-points, bands at 17 k-points) to 27 s (200 k-points, bands at 150 k-points) on 16 vCPUs (AMD EPYC), summing to 57 s.", "r²SCAN+U+SOC single point with band energies (16 atoms, 36 k-points, bands at 17 k-points): 17 s on 16 vCPUs (AMD EPYC).", "Together these used 78 vCPU-minutes."]}}